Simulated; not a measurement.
{"formula": "Cs2HfF6", "space_group": "P-3m1", "property": "the optical frequencies, with the atoms that move in each", "method": {"name": "lattice dynamics at Γ, starting from the crystal as relaxed in r²SCAN+rVV10", "program": "our DFT code", "run_in": "r²SCAN+rVV10", "as_run": ["Our DFT code calculated the vibrations at Γ from displacements in r²SCAN+rVV10, for the relaxed crystal."], "in_general": "The harmonic frequencies at the zone centre of the primitive cell are calculated in the ground state's own method and magnetic order, for a metal or an insulator. They leave out the longitudinal shift, anharmonicity and the rest of the zone, so they can't show that a crystal is stable. Against 15 or more crystals' measurements, r²SCAN's and HSE06's highest frequency was typically 2 or 3% off, more if soft. Our DFT code gives the force constants, or VASP the forces on displaced atoms, from which our own scripts take them. The scripts impose the crystal's symmetry and the acoustic sum rule, and find the modes."}, "notes": ["Our DFT code calculated the vibrations at Γ from displacements in r²SCAN+rVV10, for the relaxed crystal."], "values": {"lowest_optical_vibration_at_Γ_in_cm⁻¹": 64, "highest_vibration_at_Γ_without_the_longitudinal_shift_in_cm⁻¹": 586}, "structure": {"cell": {"a": 6.32, "c": 4.887}, "sites": [["Cs", "2d", "1/3", "2/3", 0.2984], ["Hf", "1a", 0, 0, 0], ["F", "6i", 0.1528, 0.8472, 0.7742]], "relaxed_in": "r²SCAN+rVV10", "starting_structure": "a measured one from the Crystallography Open Database"}, "notes_on_the_results": {"notes": ["Optical vibrations at Γ in cm⁻¹, each with the element that has the largest share of its kinetic energy: 64 (100% Cs), 73 (×2, 78% Cs), 76 (52% Cs), 84 (100% F), 88 (×2, 78% F), 89 (×2, 52% Cs), 143 (×2, 100% F), 159 (78% F), 161 (100% F), 199 (×2, 73% F), 235 (×2, 100% F), 248 (100% F), 469 (86% F), 475 (×2, 84% F), 483 (×2, 100% F), 586 (100% F). In a polar crystal these are the transverse frequencies.", "Each element's frequency in cm⁻¹, if one of its atoms moved in every primitive cell, all in step, with the other atoms held, as a root mean square over sites and directions: Cs 68, Hf 211 and F 309. The root mean square of all the frequencies at Γ, with the three acoustic ones as zero, is 264 cm⁻¹."]}, "run_times": {"this_calculation": ["Our DFT code, r²SCAN+rVV10 finite-difference Γ-point phonons with their ground state (9 atoms, 80 k-points): 23 s on one H100 GPU."]}}